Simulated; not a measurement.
{"formula": "AgIn2AsS2", "space_group": "I-4m2", "property": "point defect", "of": {"defect": "interstitial H"}, "method": {"name": "r²SCAN+rVV10 supercell at one k-point, searched from several starting structures in PBEsol, corrected for its size, and set against HSE06's band edges", "program": "VASP 6.6.1, with our DFT code for the band edges and the permittivity, and pydefect 0.10.1 for the correction", "known_error": "Hydrogen's levels were 0.07 eV from measured ones on average in eight semiconductors; formation energies were 0.5 eV off for Schottky and Frenkel pairs, nearly all in halides, and a like calculation of neutral oxygen vacancies was 0.8 eV off."}, "notes": ["Charges from +1 to −1 were calculated, in a supercell of 54 atoms whose images lie 12.5 Å apart. There, at one mean-value k-point, away from Γ, VASP relaxed twelve defect structures with PBEsol, and then, with r²SCAN+rVV10, the best at each charge that the defect held. A relaxation stops, often at its first step in the second functional, once it is predicted to gain under 4 meV more in the first or 8 meV in the second, and that gain is counted. One that runs out of steps may have up to 50 meV left. The size correction (after Kumagai and Oba) uses a static permittivity of 9.9 to 12.2 by axis, from our DFT code's perturbation theory with r²SCAN. That functional gives this crystal a direct gap of only 0.28 eV, so the permittivity is a rough one, from a coarse k-mesh that avoids the points of high symmetry.", "H₂ is taken as no richer than at 1000 K and 1 bar, and all else is at 0 K. Steam and hydrogen's other gaseous compounds are counted only as solids at 0 K, so in a crystal that hydrogen reduces easily the true formation energy is higher.", "The remaining notes are on the crystal's structure and ground state.", "r²SCAN+rVV10 puts Cu's and Ag's filled d levels too high, so such a compound's gap is typically 0.6 to 1.1 eV too narrow, and can close."], "caution": "Some of these results are doubtful; see the notes after them.", "values": {"host_band_gap_eV": 0.8, "stable_charges": [1, 0], "transition_levels": [{"charges": "+1/0", "above_valence_band_eV": 0.79, "below_conduction_band_eV": 0.01, "kind": "shallow donor"}], "formation_energy_with_fermi_level_at_valence_band_top_eV": {"+1": 0.52, "0": 1.3, "-1": 2.81}, "formation_energy_with_fermi_level_in_mid_gap_eV": 0.91, "growth_for_these_energies": {"favours_the_defect": "most", "chemical_potentials_from_elements_at_0_K_eV": {"H": -0.71}, "in_equilibrium_with": ["H₂ gas at 1000 K and 1 bar"]}}, "structure": {"cell": {"a": 4.153, "c": 17.762}, "sites": [["Ag", "2a", 0, 0, 0], ["In", "4e", 0, 0, 0.3378], ["As", "2c", 0, 0.5, 0.25], ["S", "4f", 0, 0.5, 0.5826]], "relaxed_in": "r²SCAN+rVV10", "starting_structure": "a calculated one, made by putting other elements into a structure from the Materials Project or the Crystallography Open Database and relaxing it with the learned potential PET-OMat"}, "ground_state": {"method": "r²SCAN+rVV10", "program": "our DFT code", "energy_above_hull_meV_per_atom": 54, "magnetic_order": "none"}, "notes_on_the_results": {"notes": ["Aligned by the mean electrostatic potential, HSE06's valence-band top lies 0.35 eV below r²SCAN+rVV10's, and its conduction-band bottom 0.22 eV above r²SCAN+rVV10's, whose gap is 0.23 eV with the supercell's settings. Unless it is said below, a deep level stays put while those edges move, so its depth changes by that edge's shift.", "The level (+1/0) is shallow: no deeper state of its electron was found by a search that began in PBEsol, and a hydrogen-like model with a calculated band mass of 0.093 free-electron masses binds it by under 0.01 eV. No negative state was found to be stable in the gap (though the crossing (+1/−1) lies only 0.35 eV inside the conduction band).", "At a charge of +1, it has 1 S at 1.37 Å, and one Ag atom has moved 0.7 Å away from it.", "At a charge of −1 it or the atoms near it can rearrange, but the best such structure that was found misses being stable by 0.71 eV where it comes nearest: it has 2 In at 1.86 to 2.05 Å.", "Only its likeliest places were calculated, so a lower one may have been missed. With so narrow a gap in r²SCAN the bands are far from parabolic, so the band mass is rough, and so is a shallow level's depth. Only the nearest neighbours are listed, so longer bonds may be left out."]}, "run_times": {"this_property": ["Our DFT code, r²SCAN single point, 2 runs (6 atoms): 6 s (64 k-points) and 10 s (243 k-points) on 4 vCPUs (Intel Xeon).", "Our DFT code, r²SCAN single point with band energies, 3 runs (6 atoms, 144 k-points): from 9 s (bands at 3 k-points) to 32 s (bands at 87 k-points) on 4 vCPUs, summing to 57 s.", "Our DFT code, HSE06 single point, 2 runs (6 atoms, 147 k-points): 35 to 60 s each on 16 vCPUs (AMD EPYC).", "Our DFT code, HSE06 single point with band energies (6 atoms, 147 k-points, bands at 3 k-points): 84 s on 16 vCPUs (AMD EPYC).", "Our DFT code, r²SCAN single point with band energies (6 atoms, 147 k-points, bands at 4 k-points): 7 s on 4 vCPUs (AMD EPYC).", "Our DFT code, r²SCAN DFPT permittivity and Born charges with their ground state (6 atoms, 64 k-points): 3.4 min on 4 vCPUs (AMD EPYC).", "Our DFT code, r²SCAN DFPT Γ-point phonons with their ground state (6 atoms, 64 k-points): 12 min on 4 vCPUs (AMD EPYC).", "pydefect, finite-size charge corrections, 12 runs: 2 to 3 s each on 4 vCPUs (AMD EPYC), summing to 25 s.", "Its runs, timed or not, include those on the perfect crystal, and any on an element, but not those behind its hull of competing phases."]}}